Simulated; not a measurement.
{"material": "amorphous Ge₂₇Ga₁₄Si₁₃Te₄₆", "family": "infrared chalcogenide glasses", "design": {"base": "Te", "second": "Si", "second_percent": 13, "third": "Ge", "third_percent": 27, "fourth": "Ga", "fourth_percent": 14}, "nominal_atomic_percent": {"Ga": 14.0, "Ge": 27.0, "Si": 13.0, "Te": 46.0}, "method": "One cell of this glass, which learned potentials quenched from the melt and DFT then relaxed. One cell's values scatter about the glass's. The melts were cooled under a load, which was chosen to bring six trial glasses near their measured densities. So fast a quench leaves more disorder than a real glass has, and the composition may really crystallise or unmix. VASP then calculated the cells in r²SCAN+rVV10 at one k-point, without spin. A cell counts as relaxed if no force is over 0.15 eV/Å. A learned potential proposes how the ions follow a strain or a field, and directions in which it slides are pinned. That can leave one cell's modulus a fifth too high. The moduli are Voigt's averages, an upper bound. Neighbours are counted within 0.4 Å of the sum of their covalent radii but not across four-membered rings, and their means are over the atoms. The mean bond length averages each kind of bond's median. The formation energy is from the elements' crystals and molecules, whose runs had their own cutoff and k-meshes, with no correction. The electrons' responses are plain r²SCAN's. The spectrum is of independent electrons on a finer mesh, with the empty bands raised by HSE06's shift. Tauc's line is fitted where α is 100,000 to 400,000 per cm. The index is at 1550 nm, from that spectrum alone. The index leaves out the defects' absorption, below the Tauc gap or under 0.25 eV in r²SCAN. A nearly gapless cell's index can be a fifth from the others'.", "check_against_measurements": {"summary": "Against measurements on chalcogenide films and glasses, this method's mean error, and its root-mean-square error in a change, were: density 3% low and 4% (32 cases, and 1 with no value); Young's modulus 14% low and 20% (32 cases); index 7% high and 11% (18 cases); dielectric constant κ 4% high and 24% (8 cases, and 2 with no value); Tauc gap 22% low and 29% (27 cases). Over amorphous materials of all sorts, they were 1% high and 2% for 50 bond lengths, and 1% high and 13% for 53 coordination numbers. Between like materials the Tauc gap did no better than predicting no change. There were too few cases to judge dielectric constant κ. No formation energy or thermal conductivity was compared.", "properties": {"density": {"bar": "met", "least_change_taken_as_resolved": "10%"}, "Young's modulus": {"bar": "missed, with an error in a change of 20%, against a bar of 13% and 44% for predicting no change", "least_change_taken_as_resolved": "22%"}, "refractive index": {"bar": "missed, with an error in a change of 11%, against a bar of 3.5% and 22% for predicting no change", "least_change_taken_as_resolved": "13%"}, "mean bond length": {"bar": "missed, with an error in a change of 2.7% among films, against a bar of 2% and 22% for predicting no change", "least_change_taken_as_resolved": "4%"}, "mean coordination number": {"bar": "missed, with an error in a change of 13% (15% among films), against a bar of 10% and 69% for predicting no change", "least_change_taken_as_resolved": "17%"}}, "failed": {"Tauc gap, between like materials": "an error in a change of 29%, against a bar of 9% and 24% for predicting no change"}}, "atoms_in_the_cell": {"Ga": 14, "Ge": 27, "Si": 13, "Te": 46}, "density_g_per_cm3": 4.946, "youngs_modulus_gpa": 35.627, "mean_coordination": 3.2, "mean_bond_length_angstrom": 2.583, "formation_energy_ev_per_atom": -0.017, "bulk_modulus_gpa": 22.551, "shear_modulus_gpa": 14.404, "failures": [], "structure_from_the_learned_potential": {"cubic_cell_side_angstrom": 14.621, "positions_angstrom": {"Ga": [[6.072, 9.393, 1.293], [12.055, 1.417, 12.025], [6.483, 9.822, 4.764], [13.539, 6.063, 6.089], [5.612, 12.91, 1.966], [1.449, 5.434, 3.806], [3.851, 13.014, 4.921], [6.765, 5.511, 7.646], [6.873, 1.477, 2.406], [7.668, 12.828, 6.605], [0.321, 12.143, 0.133], [9.073, 8.435, 1.952], [13.922, 4.303, 13.118], [14.35, 1.076, 14.371]], "Ge": [[11.636, 9.869, 8.96], [10.385, 1.106, 8.627], [5.189, 8.883, 6.656], [14.452, 11.629, 4.123], [3.142, 5.597, 0.52], [2.661, 9.073, 6.734], [6.208, 2.355, 0.146], [3.353, 5.821, 9.677], [7.265, 5.64, 11.527], [1.372, 13.062, 5.46], [5.775, 6.406, 9.709], [2.825, 6.633, 7.387], [9.207, 3.201, 9.329], [12.801, 1.33, 5.822], [0.937, 6.206, 13.252], [0.505, 8.805, 10.036], [12.475, 5.994, 8.325], [14.523, 8.453, 13.695], [12.386, 11.593, 5.678], [0.708, 9.486, 3.066], [11.167, 2.689, 0.506], [9.441, 9.602, 7.799], [9.199, 0.21, 6.502], [5.416, 2.226, 10.921], [1.029, 12.272, 7.91], [13.189, 8.26, 2.707], [3.554, 14.365, 13.151]], "Si": [[10.114, 5.471, 8.813], [10.206, 10.42, 5.561], [3.406, 13.532, 10.809], [8.919, 2.403, 5.509], [13.995, 9.926, 11.853], [13.301, 8.257, 8.592], [7.616, 3.259, 11.209], [7.887, 12.495, 2.612], [1.266, 6.595, 10.834], [6.948, 6.46, 13.788], [2.086, 10.239, 8.857], [8.256, 11.479, 4.707], [4.46, 2.008, 13.126]], "Te": [[14.284, 4.827, 9.817], [0.586, 0.934, 4.87], [13.153, 12.459, 2.048], [7.555, 3.582, 3.75], [5.907, 4.898, 0.886], [4.956, 6.197, 5.857], [1.632, 9.886, 0.558], [3.646, 11.021, 10.744], [5.364, 8.41, 13.604], [11.903, 0.099, 14.343], [9.01, 0.039, 2.1], [4.452, 10.773, 3.076], [11.248, 13.989, 4.976], [1.818, 14.295, 0.585], [12.267, 8.502, 0.329], [11.319, 3.908, 12.613], [9.346, 6.851, 14.513], [5.5, 12.835, 13.979], [8.772, 11.994, 8.779], [8.414, 10.76, 0.787], [11.485, 9.872, 11.556], [6.885, 7.667, 3.179], [0.066, 1.921, 11.916], [10.83, 8.412, 4.008], [11.242, 3.331, 5.028], [8.3, 1.949, 13.261], [10.527, 14.339, 10.789], [13.832, 3.225, 1.079], [1.246, 4.743, 6.357], [3.615, 3.229, 9.236], [14.089, 8.709, 6.247], [14.534, 12.349, 12.207], [9.064, 6.33, 6.681], [12.921, 12.203, 8.219], [6.323, 8.869, 9.046], [4.551, 0.343, 3.202], [2.589, 7.769, 3.629], [12.944, 1.592, 8.361], [1.666, 14.442, 9.216], [2.645, 3.694, 2.399], [3.016, 4.032, 12.976], [7.307, 2.873, 7.538], [5.094, 12.494, 7.076], [9.491, 6.867, 10.842], [5.744, 14.371, 10.218], [13.393, 5.731, 3.408]]}}, "structure_relaxed_by_dft": {"cubic_cell_side_angstrom": 14.549, "positions_angstrom": {"Ga": [[5.987, 9.31, 1.304], [12.1, 1.461, 11.895], [6.445, 9.764, 4.766], [13.363, 6.007, 6.019], [5.594, 12.881, 1.969], [1.393, 5.349, 3.749], [3.884, 13.009, 4.954], [6.65, 5.435, 7.61], [6.923, 1.457, 2.345], [7.701, 12.722, 6.598], [0.31, 12.128, 0.147], [8.994, 8.338, 1.974], [13.859, 4.315, 13.26], [14.292, 1.051, 14.343]], "Ge": [[11.503, 9.838, 8.934], [10.365, 1.091, 8.53], [5.149, 8.872, 6.701], [14.373, 11.553, 4.103], [3.139, 5.645, 0.527], [2.643, 9.207, 6.632], [6.197, 2.304, 0.106], [3.3, 5.859, 9.636], [7.235, 5.564, 11.495], [1.394, 12.937, 5.451], [5.738, 6.366, 9.703], [2.728, 6.722, 7.35], [9.142, 3.155, 9.259], [12.81, 1.33, 5.717], [0.942, 6.244, 13.296], [0.499, 8.782, 9.984], [12.372, 5.958, 8.319], [14.379, 8.461, 13.614], [12.301, 11.496, 5.637], [0.69, 9.395, 3.067], [11.002, 2.569, 0.498], [9.313, 9.442, 7.805], [9.213, 0.171, 6.425], [5.374, 2.231, 10.829], [1.004, 12.232, 7.911], [13.072, 8.237, 2.657], [3.499, 14.354, 13.109]], "Si": [[10.017, 5.446, 8.779], [10.143, 10.304, 5.568], [3.397, 13.484, 10.772], [8.921, 2.367, 5.457], [13.916, 9.951, 11.771], [13.193, 8.24, 8.58], [7.59, 3.189, 11.159], [7.883, 12.401, 2.609], [1.214, 6.575, 10.852], [6.904, 6.377, 13.756], [2.106, 10.202, 8.825], [8.254, 11.388, 4.678], [4.438, 2.051, 13.042]], "Te": [[14.205, 4.797, 9.767], [0.685, 0.903, 4.819], [13.06, 12.416, 2.041], [7.652, 3.579, 3.65], [5.928, 4.802, 0.935], [4.868, 6.194, 5.85], [1.577, 9.862, 0.577], [3.681, 10.978, 10.699], [5.335, 8.348, 13.517], [11.856, 0.033, 14.174], [9.031, 14.532, 2.014], [4.445, 10.717, 3.058], [11.246, 13.922, 4.88], [1.852, 14.231, 0.672], [12.108, 8.548, 0.315], [11.283, 3.903, 12.589], [9.298, 6.763, 14.458], [5.523, 12.882, 13.907], [8.674, 11.871, 8.855], [8.337, 10.652, 0.777], [11.4, 9.926, 11.528], [6.792, 7.575, 3.182], [0.184, 2.014, 11.936], [10.746, 8.276, 4.016], [11.224, 3.317, 4.911], [8.301, 1.78, 13.138], [10.601, 14.248, 10.682], [13.655, 3.108, 1.213], [1.183, 4.735, 6.334], [3.623, 3.264, 9.112], [13.876, 8.641, 6.194], [14.517, 12.361, 12.135], [8.955, 6.259, 6.616], [12.823, 12.189, 8.14], [6.386, 8.822, 9.06], [4.603, 0.405, 3.257], [2.567, 7.664, 3.541], [12.904, 1.665, 8.259], [1.732, 14.425, 9.124], [2.563, 3.627, 2.297], [3.13, 4.147, 12.834], [7.243, 2.818, 7.441], [5.121, 12.396, 7.087], [9.439, 6.851, 10.8], [5.747, 14.278, 10.145], [13.295, 5.718, 3.294]]}}, "run_times": ["melt and quench on a learned NEP in LAMMPS, and an anneal on PET-MAD-S 1.6, 6 runs (100 atoms): 1,150 to 1,248 s each on 4 vCPUs (AMD EPYC).", "r²SCAN+rVV10 relaxation in VASP, 6 runs (100 atoms): 273 to 587 s each on 16 vCPUs (AMD EPYC, Intel Xeon).", "r²SCAN response to a field in VASP, 2 runs (100 atoms): 1,452 to 2,458 s each on 16 vCPUs (AMD EPYC, Intel Xeon).", "r²SCAN+rVV10 force constants in VASP, 2 runs (100 atoms): 619 to 756 s each on 16 vCPUs (AMD EPYC).", "r²SCAN+rVV10 elastic constants in VASP, 6 runs (100 atoms): 592 to 1,948 s each on 16 vCPUs (AMD EPYC, Intel Xeon).", "HSE06 levels in VASP, 4 runs (100 atoms): 164 to 214 s each on 16 vCPUs (AMD EPYC, Intel Xeon).", "r²SCAN optical spectrum in VASP, 4 runs (100 atoms): 373 to 1,082 s each on 16 vCPUs (AMD EPYC, Intel Xeon).", "r²SCAN response to a field in VASP, with no result, 2 runs: 61 to 99 s each on 16 vCPUs (AMD EPYC, Intel Xeon)."]}